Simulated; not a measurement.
{"film": "amorphous In₂O₃", "defect": "an oxygen vacancy", "method": "Plane-wave PAW DFT in VASP 6.6.1, with the potentials In_d, Ga_d_GW, Zn, O and H, at 450 eV, in a periodic amorphous cell of about 72 metal atoms, made self-consistent at the one k-point (¼, ¼, ¼). Each run begins with a rough one in PBEsol, which in a charged cell gives a BRMIX warning, as it starts from neutral atoms. Every run is a single point at a structure that r²SCAN relaxed in our DFT code, in a cell that a learned potential had quenched. A defect's structure is a minimum from a search about one site. It needn't be the lowest there, nor its charge the stable one. The cell has one defect for about 100 O, and a uniform background cancels any charge. Its O are matched to the perfect film's by the least movement, which also names any vacant site, and a distance from the defect is from the nearest of that site and its H. r²SCAN and LAK are meta-GGAs, and HSE06 is a screened hybrid. A shift is a core electron's binding energy, as XPS sees it, less its element's mean in the perfect cell. An initial-state shift has no hole, and is that of the depth of r²SCAN's 1s level, for the metals too. A shift with the hole comes from the cost in total energy of taking an electron from one atom's O 1s, In 3d, Ga 2p or Zn 2p shell and out of the cell, while the valence electrons relax, without spin, and the atoms and the other core electrons are held. That cost less the 1s level's depth is set against its mean over eight O, or two atoms of that metal, drawn at random from the perfect cell, and the difference is added to the initial-state shift. A defect's cell is aligned with the perfect one on the levels of the half of the atoms that lie furthest from the defect. The atoms described are any hydroxyl's O, the nearest metal to any H on metal and, where electrons are trapped, the nearby metal or pair of metals whose spheres gain most s electrons in r²SCAN. Beside an H, those must also match the metals that hold the electrons in our DFT code. If that leaves no O or no metal, the most changed one is added, which is that within 4 Å whose 1s level the defect moves most, up or down. In, Ga and Zn count as bonded to O within 2.65, 2.35 and 2.5 Å, and to H within 2.45, 2.2 and 2.25, and H to O within 1.3.", "film's_making": "The film is modelled by 7 cubic, periodic and stoichiometric cells of 180 atoms, with no surface and no hydrogen of their own. A learned potential cooled each from a melt, at 30 K/ps from 1,900 to 700 K, at no pressure. Most compositions were cooled more slowly, but those like this one then tend to crystallise. 5 more of this film's cells were dropped for beginning to crystallise. r²SCAN relaxed the cells to zero pressure, though a cube keeps a shear stress of about 1 GPa, and aged them: it put a vacancy (neutral, and +2) or a proton at each O, or a hydride beside each metal atom, relaxed, undid that and relaxed again, and kept any form that was over 0.04 eV lower with no O–O or metal–metal bond. A wider search can still find lower ones. A sputtered or ALD film isn't made so, and its structure may differ.", "known_errors": "An initial-state shift can have the wrong sign beside a defect: in our first 450 or so defects, r²SCAN's hole added 0.4 to 1.0 eV at a hydroxyl, and took 0.3 to 1.0 eV from a metal with trapped electrons, 0.2 ± 0.1 from a hydride's metal and 0.1 ± 0.2 from an O beside a vacancy. Beside a charged defect that was alone, with no free carriers, the shifts would be roughly 0.2 eV higher for each positive charge and lower for each negative one, which can be 100% of them, and that isn't added. The few drawn atoms leave the zero of the shifts with a hole unsure by about 0.04 eV, or 8% of a shift of 0.5 eV. In five defects' cells, a cutoff of 600 eV or four k-points moved r²SCAN's shifts by at most 0.01 eV, or 2% of their mean size. Between gases, such shifts were within about 5% of those of PySCF with all electrons, though each metal had only two or three gases. No larger cell was tried, and no second code has repeated a film.", "lab_check": "Against hydroxyls' measured O 1s shifts in eight crystalline hydroxides and oxyhydroxides, r²SCAN's were 14% (0.16 eV) off on average, mostly too small, which passes our bar of 25%. LAK's and HSE06's were 12% off. In amorphous InGaZnO₄, ZnGa₂O₄ and ZnAl₂O₄, seven separations of O 1s from a metal's line, less the same in that metal's own oxide, were 92% (0.23 eV) off in r²SCAN, which misses that bar, though the sources themselves scatter by 0.1 to 0.3 eV. The shifts of metal–metal bonds in GaSe and InSe had the right sign and were 33% too small, but are too few for a test. No shift at a vacancy or a hydride was checked.", "series": "XPS shifts: oxygen vacancies in amorphous In₂O₃", "cell": {"name": "cell 2, site 152", "atoms_with_no_defect": "In72 O108", "side_Å": 13.55, "film's_density_g/cm³": 6.77}, "charge": "0", "metals_about_the_vacant_site_in_the_perfect_film": "In4", "atoms_within_4_Å_of_the_defect_or_described_below,_by_their_numbers_in_this_cell,_xyz_in_Å": "the vacant site: 0.00 0.00 0.00; In 55: -0.68 -0.51 -1.54; In 3: 0.68 -1.76 0.57; O 112: -2.17 -0.32 0.73; In 18: -1.31 1.03 1.97; O 82: 0.62 1.69 2.01; In 42: 1.71 2.45 0.22; O 113: 2.47 -1.40 -0.99; O 91: -2.01 1.03 -2.06; O 151: -0.77 -2.46 1.88; O 169: 0.57 -0.34 -3.18; O 111: -0.92 -2.65 -1.70; O 109: -0.23 3.30 -0.09; O 142: 2.09 1.95 -1.77; O 125: 2.34 -1.53 1.87; In 61: 3.62 -0.53 0.57; In 33: -3.66 0.20 -0.63; In 4: 2.61 -0.01 -2.66; O 115: 3.44 1.50 0.84; In 35: -2.75 -1.85 2.12; In 0: -1.93 3.11 -1.44", "about_this_form": ["In r²SCAN this form's highest filled level lies over the conduction edge or within 0.3 eV of it, so in a larger cell the band may take its electrons."], "atoms": [{"line": "O 1s of atom 112", "is": "the most changed O within 4 Å", "neighbours_(and_how_many_O_each_metal_has)": "In at 2.04 Å (4 O), In at 2.08 Å (6 O), In at 2.15 Å (5 O)", "from_the_defect_Å": 2.31, "in_the_perfect_film": "In at 2.02 Å (5 O), In at 2.03 Å (6 O), In at 2.06 Å (5 O)", "moved_from_there_Å": 0.43, "initial-state_shift_in_r²SCAN_eV": 0.49, "of_which_the_change_from_the_perfect_film_eV": 0.59, "shift_with_the_hole_eV": {"r²SCAN": 0.33, "LAK": 0.29, "HSE06": 0.32}}, {"line": "In 3d of atom 3", "is": "a metal with a share of the trapped electrons", "neighbours": "O at 2.08, 2.12, 2.31 and 2.39 Å; nearest metal In at 2.80 Å", "from_the_defect_Å": 1.97, "in_the_perfect_film": "O at 2.08, 2.12, 2.17, 2.21, 2.22 and 2.51 Å; nearest metal In at 3.18 Å", "moved_from_there_Å": 0.19, "s_electrons_gained_in_r²SCAN": 0.14, "initial-state_shift_in_r²SCAN_eV": 0.59, "of_which_the_change_from_the_perfect_film_eV": 0.32, "shift_with_the_hole_eV": {"r²SCAN": -0.16, "LAK": -0.18, "HSE06": -0.22}}, {"line": "In 3d of atom 55", "is": "a metal with a share of the trapped electrons", "neighbours": "O at 2.07, 2.11 and 2.16 Å; nearest metal In at 2.80 Å", "from_the_defect_Å": 1.76, "in_the_perfect_film": "O at 2.07, 2.07, 2.14, 2.17 and 2.32 Å; nearest metal In at 3.06 Å", "moved_from_there_Å": 0.48, "s_electrons_gained_in_r²SCAN": 0.11, "initial-state_shift_in_r²SCAN_eV": 0.44, "of_which_the_change_from_the_perfect_film_eV": 0.29, "shift_with_the_hole_eV": {"r²SCAN": -0.28, "LAK": -0.33, "HSE06": -0.34}}], "other_atoms_within_4_Å": {"columns": "the atom (and its neighbours), its distance from the defect in Å, its initial-state shift in r²SCAN, and the change in that from the perfect film, in eV", "rows": ["In 18 (4 O, was 5 O) 2.58 0.63 0.24", "O 82 (In3) 2.69 0.14 0.18", "In 42 (5 O) 3.00 0.24 0.34", "O 113 (In4) 3.00 0.59 0.08", "O 91 (In4) 3.06 0.26 0.06", "O 151 (In3) 3.19 0.02 -0.11", "O 169 (In3) 3.25 -0.33 -0.05", "O 111 (In3, was In4) 3.28 0.05 -0.48", "O 109 (In4) 3.31 0.28 0.03", "O 142 (In3) 3.36 -0.37 0.12", "O 125 (In3, was In4) 3.36 0.15 0.02", "In 61 (4 O, was 5 O) 3.70 0.36 0.23", "In 33 (6 O) 3.72 -0.34 0.01", "In 4 (6 O) 3.73 -0.12 -0.13", "O 115 (In3) 3.85 0.17 0.11", "In 35 (5 O) 3.93 0.06 0.05", "In 0 (6 O) 3.94 0.13 0.11"]}, "initial-state_shifts_in_r²SCAN_of_the_cell's_107_O": {"mean_change_from_the_perfect_film_of_the_11_within_4_Å_eV": 0.05, "greatest_eV": {"here": 1.12, "at_the_same_sites_in_the_perfect_film": 0.89}, "number_over_+0.8_eV": {"here": 3, "at_the_same_sites_in_the_perfect_film": 2}}, "mean_seconds_for_one_hole_on_16_vCPUs,_with_the_last_two_starting_from_r²SCAN's_orbitals": {"the start in PBEsol": 197, "r²SCAN": 246, "LAK": 358, "HSE06": 1451}, "run_times": ["r²SCAN ground state, with core levels and field gradients, in VASP, 2 runs (179 to 180 atoms): 373 to 587 s each on 16 vCPUs (AMD EPYC).", "single points with a core hole in r²SCAN, then LAK, then HSE06, in VASP, 3 runs (179 atoms): 1,970 to 2,773 s each on 16 vCPUs (Intel Xeon).", "LAK ground state, with core levels and field gradients, in VASP (179 atoms): 717 s on 16 vCPUs (AMD EPYC).", "HSE06 ground state, with core levels and field gradients, in VASP (179 atoms): 2,241 s on 16 vCPUs (Intel Xeon)."]}